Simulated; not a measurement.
{"series": "N2H4* + F* → NH2NH* + HF* on Mo(321)", "what_changes": "the layer that covers the face", "about": "These values are gathered from the members' own records, and the series may have further members that aren't given here. A pair of members is compared in the methods that have both. The methods disagree on it if two put it in opposite orders, each by more than any stated margin, and it's otherwise too close to tell if one is within that margin. Signs are counted likewise. A percentage is null where the mean size is within the margin. Agreement between methods doesn't show that they're right.", "quantities": [{"quantity": "the top above the reactants, in eV", "methods_and_checks": ["Plane-wave PAW DFT. rev-vdW-DF2 made the structures and vibrations, from starts that learned potentials proposed, and r²SCAN+rVV10, optB88-vdW and RPBE are single points on those structures. optB88-vdW is close kin to rev-vdW-DF2, so their agreement shows little. RPBE has no dispersion, so it binds large fragments too weakly, to the slab and to each other. A star marks what is adsorbed. Energies are electronic, with no zero-point energy unless they say so. PET-MAD ran with D3 dispersion. A covered cell keeps its whole layer, and no barrier to getting through that is counted. Against 15 barriers of small molecules on Ru, Rh, Ir and NiAl, derived from measurements (three are those of functionals that match molecular beams, one of them RPBE), the mean absolute error was 0.41 eV (46% of the mean size) in rev-vdW-DF2, 0.50 (55%) in r²SCAN+rVV10, 0.35 (39%) in optB88-vdW and 0.16 (18%) in RPBE. On average rev-vdW-DF2 put the 7 from the gas 0.56 eV (77%) too low, the 5 splittings on the surface 0.29 eV (31%) too low and the 3 recombinations 0.28 eV (22%) too high. In rev-vdW-DF2, 29 differences between them of over 0.2 eV (0.87 on average) were 58% off, and 86% had the right sign. So rev-vdW-DF2 missed our pass mark (0.2 eV and 25%, with differences under 50% off and 85% right in sign). RPBE met it. Trends between faces are barely tested. No measured case had a halogen, a precursor or a large ligand, or was on Mo or a silicide. That check is of clean faces. Among spectators only two values were checked, water's binding among O on Ru and CO's barrier to burning among O on Rh (with 0.44 of a layer, against the measured 0.5), and the mean absolute error was 0.18 eV (20% of the mean size) in rev-vdW-DF2, 0.33 (37%) in r²SCAN+rVV10, 0.18 (21%) in optB88-vdW and 0.27 (30%) in RPBE. These are too few for a pass."], "members": [{"member": "none", "rev-vdW-DF2": 1.33, "r²SCAN+rVV10": 1.44, "optB88-vdW": 1.35, "RPBE": 1.27}, {"member": "F*, 12 in the cell, or 10.8 a nm²", "note": "Its own record lists doubts. ", "rev-vdW-DF2": 0.94, "r²SCAN+rVV10": 1.0, "optB88-vdW": 0.99, "RPBE": 0.98}], "agreement": {"margin": 0.05, "all methods but RPBE": {"on_each_member's_sign": {"agree": 2, "disagree": 0}, "on_each_pair's_order": {"agree": 1, "disagree": 0}}, "all methods": {"on_each_member's_sign": {"agree": 2, "disagree": 0}, "on_each_pair's_order": {"agree": 1, "disagree": 0}}, "r²SCAN+rVV10 against rev-vdW-DF2": {"on_each_member's_sign": {"agree": 2, "disagree": 0}, "on_each_pair's_order": {"agree": 1, "disagree": 0}, "mean_difference": 0.085, "mean_absolute_difference_as_percent_of_the_mean_size": 7.5, "mean_absolute_difference_in_changes_between_members_as_percent_of_their_mean_size": 12.8}, "optB88-vdW against rev-vdW-DF2": {"on_each_member's_sign": {"agree": 2, "disagree": 0}, "on_each_pair's_order": {"agree": 1, "disagree": 0}, "mean_difference": 0.035, "mean_absolute_difference_as_percent_of_the_mean_size": 3.1, "mean_absolute_difference_in_changes_between_members_as_percent_of_their_mean_size": 7.7}, "RPBE against rev-vdW-DF2": {"on_each_member's_sign": {"agree": 2, "disagree": 0}, "on_each_pair's_order": {"agree": 1, "disagree": 0}, "mean_difference": -0.01, "mean_absolute_difference_as_percent_of_the_mean_size": 4.4, "mean_absolute_difference_in_changes_between_members_as_percent_of_their_mean_size": 25.6}}}]}